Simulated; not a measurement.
{"formula": "W3MoTe6Se2", "space_group": "P-6m2", "property": "phonon spectrum", "method": {"name": "harmonic phonons by finite displacements in r²SCAN+rVV10", "program": "The DFT code for the forces and phonopy 4.13 for the interpolation, with our own scripts for the force constants and sums", "known_error": "In our tests of r²SCAN on insulators without moments, the highest optical frequency at Γ, without any longitudinal shift, was typically 1.3% from the measured one (91 crystals) and the entropy at 298 K 1.2% (62), with nine in ten within about 6 and 4%, but one soft polar mode was 30% too low."}, "notes": ["The force constants are from frozen waves at 4 distinct wavevectors, on a superlattice that is at least 6 Å across.", "The LO–TO splitting is from Born charges and ε∞ found by perturbation theory with r²SCAN.", "The sums over the modes are given whether or not the crystal survives to each temperature, and leave out anharmonicity and thermal expansion.", "An instability between the calculated wavevectors could be missed, as could a weak one to a uniform strain.", "The Debye temperature is that of a Debye spectrum with the same mean frequency, and can lie far from the usual one, which rests on the sound waves.", "The dispersion's lines are in the reciprocal axes of the conventional cell, and run from Γ up to the wave that doubles the primitive cell. A point with * is interpolated, which is least sure for the lowest branches, and can make a real mode imaginary. At ζ = 0 the longitudinal modes have their shift for that direction. On a superlattice under 10 Å across, a low mode with * can be off by half or more, as one was in our test of HfVGe.", "The values leave out spin–orbit coupling.", "The remaining notes are on the crystal's structure and ground state.", "The ground state's two gaps alone don't show whether spin–orbit coupling has inverted the bands.", "With spin–orbit coupling a gap in r²SCAN+rVV10 is usually too narrow, unless the bands are inverted, so it needn't be nearer the real one than the gap without."], "caution": "Some of these results are doubtful; see the notes after them.", "structure": {"cell": {"a": 3.474, "c": 27.927}, "sites": [["W", "1a", 0, 0, 0], ["W", "2h", "1/3", "2/3", 0.2433], ["Mo", "1b", 0, 0, 0.5], ["Te", "2g", 0, 0, 0.178], ["Te", "2g", 0, 0, 0.3087], ["Te", "2h", "1/3", "2/3", 0.4348], ["Se", "2h", "1/3", "2/3", 0.0576]], "relaxed_in": "r²SCAN+rVV10", "starting_structure": "a calculated one from the Alexandria database"}, "values": {"has_imaginary_modes": null, "highest_frequency_cm-1": 295, "optical_frequencies_at_gamma_cm-1": [15, 15, 16, 16, 22, 22, 23, 26, 35, 120, 120, 125, 125, 125, 125, 165, 165, 176, 183, 183, 201, 201, 201, 201, 230, 230, 241, 241, 248, 248, 250, 290, 295], "frequencies_at_zone_boundary_cm-1": {"A": [8, 8, 9, 9, 13, 13, 20, 20, 21, 21, 32, 33, 120, 120, 125, 125, 125, 125, 165, 165, 176, 183, 183, 201, 201, 201, 201, 230, 230, 241, 241, 248, 249, 250, 290, 295], "M": [76, 76, 78, 78, 83, 90, 104, 105, 108, 109, 114, 126, 136, 142, 142, 156, 162, 163, 172, 177, 179, 179, 195, 199, 199, 208, 212, 212, 219, 220, 220, 232, 239, 247, 250, 264], "L": [76, 76, 78, 78, 83, 90, 104, 106, 107, 110, 114, 126, 136, 142, 142, 156, 162, 163, 172, 177, 179, 179, 195, 199, 199, 208, 212, 212, 219, 220, 220, 232, 239, 247, 250, 264]}, "dispersion_cm-1": {"(ζ, 0, 0)": {"ζ = 0": [0, 0, 0, 15, 15, 16, 16, 22, 22, 23, 26, 35, 120, 120, 125, 125, 125, 125, 165, 165, 176, 183, 183, 201, 201, 201, 204, 230, 230, 241, 244, 248, 248, 250, 289, 295], "ζ = 1/4*": [53, 54, 59, 63, 66, 67, 67, 71, 74, 75, 91, 92, 128, 134, 134, 147, 153, 153, 163, 168, 168, 171, 184, 200, 200, 214, 214, 214, 225, 233, 233, 240, 252, 253, 262, 278], "ζ = 1/2": [76, 76, 78, 78, 83, 90, 104, 105, 108, 109, 114, 126, 136, 142, 142, 156, 162, 163, 172, 177, 179, 179, 195, 199, 199, 208, 212, 212, 219, 220, 220, 232, 239, 247, 250, 264]}, "(ζ, ζ, 0)": {"ζ = 0": [0, 0, 0, 15, 15, 16, 16, 22, 22, 23, 26, 35, 120, 120, 125, 125, 125, 125, 165, 165, 176, 183, 183, 201, 201, 201, 204, 230, 230, 241, 244, 248, 248, 250, 289, 295], "ζ = 1/3*": [76, 76, 96, 105, 105, 110, 110, 112, 116, 123, 126, 126, 148, 153, 154, 154, 158, 161, 161, 164, 164, 188, 189, 192, 200, 200, 215, 215, 215, 215, 219, 225, 236, 249, 251, 260], "ζ = 1/2": [76, 76, 78, 78, 83, 90, 104, 105, 108, 109, 114, 126, 136, 142, 142, 156, 162, 163, 172, 177, 179, 179, 195, 199, 199, 208, 212, 212, 219, 220, 220, 232, 239, 247, 250, 264]}, "(0, 0, ζ)": {"ζ = 0": [0, 0, 0, 15, 15, 16, 16, 22, 22, 23, 26, 35, 120, 120, 125, 125, 125, 125, 165, 165, 176, 183, 183, 201, 201, 201, 201, 230, 230, 241, 241, 248, 249, 250, 290, 295], "ζ = 1/4*": [4, 4, 7, 12, 12, 18, 18, 19, 22, 22, 29, 34, 120, 120, 125, 125, 125, 125, 165, 165, 176, 183, 183, 201, 201, 201, 201, 230, 230, 241, 241, 248, 249, 250, 290, 295], "ζ = 1/2": [8, 8, 9, 9, 13, 13, 20, 20, 21, 21, 32, 33, 120, 120, 125, 125, 125, 125, 165, 165, 176, 183, 183, 201, 201, 201, 201, 230, 230, 241, 241, 248, 249, 250, 290, 295]}}, "density_of_states": {"bin_width_cm-1": 20, "percent_of_modes": [0, 2, 4, 9, 9, 8, 6, 10, 13, 8, 12, 8, 8, 3, 1]}, "mean_frequency_cm-1": 158, "mean_frequency_by_element_cm-1": {"W": 150, "Mo": 211, "Te": 145, "Se": 186}, "debye_temperature_of_the_mean_frequency_K": 304, "widest_gap_cm-1": 0, "zero_point_energy_meV_per_atom": 29.5, "vibrational_free_energy_meV_per_atom": {"50 K": 29, "100 K": 25, "200 K": 4, "298 K": -27, "600 K": -166, "1000 K": -409}, "vibrational_entropy_J_per_K_mol_atoms": {"50 K": 4.0, "100 K": 12.2, "200 K": 25.8, "298 K": 35.0, "600 K": 51.9, "1000 K": 64.5}, "isochoric_heat_capacity_J_per_K_mol_atoms": {"50 K": 7.6, "100 K": 16.3, "200 K": 22.1, "298 K": 23.6, "600 K": 24.6, "1000 K": 24.8}, "isochoric_specific_heat_at_298_K_J_per_g_K": 0.18, "mean_on_site_force_constant_N_per_m": {"W": 298, "Mo": 283, "Te": 179, "Se": 176}, "rms_displacement_along_one_axis_at_298_K_Å": null, "rms_displacement_along_one_axis_at_0_K_Å": null, "rms_displacement_by_axis_at_298_K_Å": null}, "ground_state": {"method": "r²SCAN+rVV10", "program": "dft", "energy_above_hull_meV_per_atom": 41, "magnetic_order": "none"}, "notes_on_the_results": {"notes": ["The optical frequencies at Γ are without the shift of the longitudinal modes, which takes none above the highest.", "The zone's boundary is listed only where a wave doubles the cell. The softest mode there has 64% of its kinetic energy on Te, 25% on W and 11% on Mo, and moves the atoms mostly perpendicular to c.", "The spectrum has no gap wider than 6 cm⁻¹.", "A mode at Γ or on the zone's boundary is too soft, beside the calculation's noise, to be sure of its frequency or that it's real, so the displacements are unsettled and may be far off, and the sums at 50 to 200 K are less sure than the rest.", "The remaining notes are on the crystal's structure and ground state.", "In r²SCAN+rVV10, a gap as narrow as this crystal's is often half the real one, or less."]}, "run_times": {"this_property": ["r²SCAN+rVV10 single point (12 atoms, 288 k-points): 79 s on 4 vCPUs (Intel Xeon).", "r²SCAN+rVV10 single point, 44 runs: from 25 s (12 atoms, 288 k-points) to 3.6 min (24 atoms, 144 k-points) on 16 vCPUs, summing to 78 min.", "r²SCAN DFPT permittivity and Born charges with their ground state (12 atoms, 242 k-points, 648-point k-mesh for the density and further k-points of its own for the field's response): 2.3 min on 16 vCPUs (Intel Xeon).", "phonopy, phonon spectrum and thermal properties from given force constants (12 atoms): 3 s on 4 vCPUs (AMD EPYC).", "phonopy, phonon density of states from given force constants (12 atoms): 2 s on 4 vCPUs (AMD EPYC).", "phonopy, phonon dispersion from given force constants (12 atoms): 2 s on 4 vCPUs (AMD EPYC).", "Together these used 22 vCPU-hours."]}}